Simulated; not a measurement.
{"formula": "YNi5As2", "space_group": "Immm", "property": "plasma frequency and Fermi velocity", "method": {"name": "r²SCAN", "program": "The DFT code and BoltzTraP2 26.3.1", "known_error": "In our tests on 28 metals, its plasma frequencies missed the measured ones by 13% in the median and were mostly too high, most of all in the magnets Fe and FeSn, at 1.7 and 2.6 times the measured."}, "notes": ["BoltzTraP2 interpolated the bands from 335 irreducible k-points. The sums over the Fermi surface are at 300 K, without spin–orbit coupling. The plasma frequency is Drude's, unscreened. All electrons are taken to have one mean free path λ, which isn't calculated. Correlations that make electrons heavier are left out.", "These are the figures of the magnetic order that is given, and can change much with that order."], "caution": "The crystal's structure or ground state is in some doubt; see the notes after the results.", "structure": {"cell": {"a": 3.741, "b": 6.574, "c": 9.02}, "sites": [["Y", "2a", 0, 0, 0], ["Ni", "2d", 0.5, 0, 0.5], ["Ni", "8l", 0, 0.1859, 0.3583], ["As", "4j", 0.5, 0, 0.2494]], "relaxed_in": "r²SCAN", "starting_structure": "a calculated one from the Alexandria database"}, "values": {"plasma_frequency_eV": 3.23, "rms_fermi_velocity_1e5_m_per_s": 2.82, "resistivity_times_mean_free_path_1e-16_ohm_m2": 15.6, "lowest_plasma_frequency_eV": 3.08, "highest_plasma_frequency_eV": 3.32, "resistivity_times_mean_free_path_along_best_axis_1e-16_ohm_m2": 15.0, "resistivity_times_mean_free_path_along_worst_axis_1e-16_ohm_m2": 16.2, "spin_polarisation_of_current_percent": 46}, "ground_state": {"method": "r²SCAN", "program": "dft", "energy_above_hull_meV_per_atom": 66, "magnetic_order": "ferromagnetic"}, "notes_on_the_results": {"notes": ["The plasma frequency is 3.32 eV along c, 3.27 along a and 3.08 along b, with a root mean square of 3.23.", "The resistivity times λ is 15.0 × 10⁻¹⁶ Ω m² along c, 15.7 along a and 16.2 along b, with a harmonic mean of 15.6.", "The mean plasma frequency is 2.76 eV for the majority spin and 1.68 eV for the minority spin, which add in squares. In these sums the two spins have 0.26 and 0.43 states per eV and atom, with root-mean-square velocities of 3.93 and 1.85 × 10⁵ m/s. With one relaxation time, the current's spin polarisation is 46%, in favour of the majority spin.", "The remaining notes are on the crystal's structure and ground state.", "DFT often gives a metal weak moments that the real one lacks, so this one's may not be real."]}, "run_times": {"this_property": ["r²SCAN single point with band energies, 3 runs (8 atoms, 864 k-points, spin-polarised): from 17 s (bands at 120 k-points) to 27 s (bands at 335 k-points) on 16 vCPUs (AMD EPYC), summing to 68 s.", "BoltzTraP2, band interpolation and Boltzmann transport, 2 runs (8 atoms): 8 s (13 bands, 120 irreducible k-points) and 8 s (12 bands, 335 irreducible k-points) on 4 vCPUs (AMD EPYC).", "Together these used 19 vCPU-minutes."]}}